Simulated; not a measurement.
{"material": "amorphous SiO₂/largely crystalline HfO₂ with an oxide layer of 75% Ag and 25% Mg", "family": "dipole layers between amorphous silica and largely crystalline hafnia", "design": {"dopant": "Mg", "codopant": "Ag", "share": 75}, "added_cations_1e14_per_cm2": {"Ag": 5.44, "Mg": 1.81}, "method": "Learned potentials made this structure. NEP89 quenched the two films, and PET-MAD relaxed them, and then, with every mass set to 25 u, melted the middle of the stack at 5000 K, held it at 3200 K for 4.5 ps, cooled it to 1400 K in 9 ps and then to 100 K, and relaxed it. r²SCAN at 500 eV (PAW, Γ point, dipole correction) then relaxed it for up to 12 steps, towards 0.12 eV/Å. Atoms tagged 0 stayed where the potentials put them, and those tagged 2 moved as one body. The undoped stacks' and crystalline oxides' values were calculated beforehand in the DFT code, with the same PAW files. A threshold shift is the vacuum step of a blank, which is the same stack with a layer of HfO₂, less this stack's.", "check_against_measurements": "This method missed its check: for six elements, differences between mean shifts were 0.32 V off, where 0.25 was allowed and predicting no change gives 0.44. That supports a large change's direction, and not its size. The other quantities are unchecked. No measured shift was compared for Ag.", "limits": "There is no silicon channel, gate metal or fixed charge, and the layer was put at the interface by hand. The potentials have no explicit long-range electrostatics. PET-MAD's energies favour large dipoles more than r²SCAN's do, so it probably exaggerates differences between layers. The slab's free faces can set its gap. The melt's height is fixed by an assumed volume for each oxide, which the added thickness mostly repeats.", "note": "This is one small glass. Its step scatters from glass to glass by 0.6 to 1.2 V, depending on the layer, so only the mean of many is a prediction. A state's shares are as the DFT code divides it among the atoms, and another division would give other shares.", "zero_of_the_shifts": "The blank only adds HfO₂ to HfO₂, which should shift nothing, yet its vacuum step lies 0.26 ± 0.05 V from that of the stack with no layer, for an unknown cause. So the zero of these shifts is unsure by about that much, and those from the blank were mostly more negative than the measured ones.", "threshold_shift_of_all_cells_V": {"mean": -0.831, "standard_error": 0.078, "cells": 123, "mean_from_the_stack_with_no_layer": -0.569}, "r2SCAN": {"vacuum_step_hafnia_less_silica_eV": -1.055, "slab_gap_eV": 2.338, "highest_filled_state_shares": {"O": 0.35, "Si": 0.02, "Hf": 0.01, "Ag": 0.63, "Mg": 0.0}, "lowest_empty_state_shares": {"O": 0.38, "Si": 0.03, "Hf": 0.02, "Ag": 0.56, "Mg": 0.01}, "threshold_shift_V": -0.553, "largest_force_left_eV_per_angstrom": 0.095, "dopants": {"Ag": {"effective_coordination_number": 2.84, "oxygen_bond_angstrom": 2.277, "share_of_its_oxygens_on_Si": 0.85, "share_of_its_oxygens_on_Hf": 0.54}, "Mg": {"effective_coordination_number": 4.3, "oxygen_bond_angstrom": 2.081, "share_of_its_oxygens_on_Si": 0.11, "share_of_its_oxygens_on_Hf": 0.89}}, "Si_O_Si_bridges": 40, "oxygens_on_one_Si": 16, "O_O_bonds": 0}, "structure_from_the_learned_potentials": {"cell_angstrom": [10.5, 10.5, 28.0], "elements": "O O O Si O Si O Si O O O Si Si O Si O Si O O Si O O O Si Si O O O Si Si O Si O Si O Si O Si O Si O O Si O Si O O O O Si O O O O O O O O O O Si O Si O Si O O O O O Si O Hf Hf O Hf O O O O O O Hf O Hf Hf O Hf O Hf O O O O O Hf Hf Hf O O Hf O Hf O O O O Hf Hf O O O Hf O O O Hf O O Hf O O O Hf O O O O O O Hf O Hf O O O Hf O O Hf O O Hf O Ag O O O Ag O Mg O Ag Ag Mg Ag Ag", "tags": "1110100110100011111010010000001110010101011001001011010100111100100011102221121221221211112211121112121211212121221211222122212121112122121212211111111111111", "positions_angstrom": [[3.044, 5.579, 9.821], [4.35, 4.239, 15.794], [2.416, 9.599, 9.678], [3.048, 6.274, 8.337], [5.662, 6.359, 10.032], [3.704, 4.766, 5.872], [3.866, 1.414, 7.382], [3.549, 10.17, 10.696], [0.176, 7.984, 15.127], [5.513, 8.206, 5.257], [7.197, 5.286, 12.195], [8.765, 9.824, 6.19], [5.03, 0.634, 8.199], [2.208, 0.648, 5.433], [1.37, 7.368, 14.287], [4.61, 0.428, 9.726], [5.674, 7.459, 8.848], [6.916, 0.025, 11.578], [8.939, 1.768, 9.538], [8.962, 6.721, 6.381], [3.98, 6.06, 12.13], [8.94, 5.704, 7.661], [10.147, 10.12, 5.345], [4.434, 5.496, 10.708], [7.987, 1.631, 8.176], [7.657, 6.452, 5.41], [0.04, 3.918, 8.818], [5.44, 9.821, 7.308], [5.764, 9.775, 5.7], [8.961, 4.293, 8.457], [4.604, 8.979, 11.374], [6.294, 9.08, 11.152], [1.033, 1.378, 9.083], [3.611, 1.467, 5.782], [2.461, 5.691, 5.269], [7.078, 6.648, 13.095], [8.666, 0.412, 7.38], [6.898, 1.369, 12.611], [1.766, 6.825, 7.516], [1.035, 10.233, 9.012], [6.324, 6.992, 7.454], [7.933, 4.398, 9.774], [4.627, 0.563, 14.306], [6.371, 1.542, 8.249], [6.106, 6.777, 5.849], [8.024, 1.256, 13.764], [8.414, 3.063, 7.527], [5.112, 5.533, 5.446], [10.282, 9.62, 9.829], [1.471, 6.856, 5.907], [6.441, 8.726, 9.561], [3.162, 1.147, 14.667], [4.819, 0.511, 5.105], [5.276, 4.086, 10.785], [8.879, 8.308, 6.786], [2.904, 0.496, 11.865], [3.632, 4.993, 7.492], [3.628, 3.132, 5.459], [1.915, 8.081, 12.94], [5.354, 1.429, 13.124], [1.895, 1.912, 15.298], [6.989, 7.96, 12.078], [1.202, 9.896, 5.852], [1.726, 8.403, 5.372], [6.92, 4.142, 11.055], [1.096, 9.805, 7.456], [4.09, 7.516, 8.535], [7.354, 10.024, 5.373], [7.227, 2.675, 11.688], [0.217, 2.695, 11.26], [10.477, 2.462, 9.696], [10.402, 6.494, 5.639], [4.062, 9.328, 22.461], [9.319, 9.324, 22.473], [5.209, 0.575, 22.895], [2.887, 8.982, 18.628], [1.523, 7.547, 19.28], [0.283, 2.323, 21.076], [1.807, 3.307, 14.494], [5.535, 5.827, 21.076], [5.205, 4.078, 22.89], [3.891, 4.356, 18.588], [4.058, 5.825, 22.46], [8.065, 2.324, 20.89], [5.851, 0.561, 17.469], [1.4, 0.575, 21.358], [6.763, 3.996, 19.238], [4.119, 7.706, 13.305], [5.563, 0.742, 15.581], [7.966, 5.719, 18.648], [0.286, 9.325, 21.078], [8.06, 5.827, 20.889], [1.703, 0.683, 19.136], [1.511, 4.013, 19.297], [4.499, 9.498, 13.996], [1.395, 7.574, 21.354], [5.474, 3.97, 17.411], [2.786, 2.538, 18.775], [7.083, 7.6, 19.23], [2.769, 0.58, 22.834], [0.6, 0.364, 17.361], [10.462, 7.57, 22.888], [9.6, 5.923, 15.385], [5.205, 7.576, 22.891], [0.884, 5.8, 14.16], [7.201, 0.588, 19.151], [8.023, 0.576, 22.851], [2.413, 5.809, 18.677], [4.06, 2.325, 22.463], [1.62, 5.402, 16.864], [2.808, 5.822, 20.871], [0.562, 0.964, 15.245], [1.396, 4.073, 21.356], [2.814, 9.336, 20.873], [9.171, 4.037, 15.129], [5.54, 9.328, 21.081], [8.294, 2.56, 18.721], [3.799, 7.204, 18.123], [2.765, 4.077, 22.829], [9.317, 2.321, 22.473], [0.28, 5.822, 21.073], [9.009, 6.545, 17.167], [8.02, 7.576, 22.846], [6.65, 4.076, 21.372], [10.462, 4.072, 22.89], [4.619, 2.004, 18.124], [2.812, 2.323, 20.872], [2.932, 7.025, 14.871], [2.766, 7.577, 22.823], [9.271, 4.21, 18.651], [8.157, 9.294, 18.766], [6.359, 5.776, 17.383], [9.314, 5.822, 22.472], [9.968, 9.475, 18.208], [8.019, 4.075, 22.846], [8.069, 9.333, 20.89], [2.617, 4.976, 15.29], [10.466, 0.572, 22.893], [2.042, 9.548, 16.998], [6.654, 0.577, 21.375], [1.984, 2.14, 16.921], [5.539, 2.326, 21.082], [6.65, 7.576, 21.373], [9.407, 1.565, 17.365], [2.356, 2.664, 12.127], [5.749, 6.816, 13.999], [7.022, 2.533, 17.055], [4.749, 9.615, 18.244], [8.693, 8.977, 15.533], [7.086, 9.304, 17.076], [8.574, 2.205, 15.548], [8.371, 6.745, 14.054], [1.183, 0.005, 13.271], [0.601, 8.538, 11.387], [5.66, 7.702, 17.694], [9.453, 0.41, 11.638], [9.849, 3.485, 13.092]]}, "structure_after_r2SCAN": {"cell_angstrom": [10.5, 10.5, 28.0], "elements": "O O O Si O Si O Si O O O Si Si O Si O Si O O Si O O O Si Si O O O Si Si O Si O Si O Si O Si O Si O O Si O Si O O O O Si O O O O O O O O O O Si O Si O Si O O O O O Si O Hf Hf O Hf O O O O O O Hf O Hf Hf O Hf O Hf O O O O O Hf Hf Hf O O Hf O Hf O O O O Hf Hf O O O Hf O O O Hf O O Hf O O O Hf O O O O O O Hf O Hf O O O Hf O O Hf O O Hf O Ag O O O Ag O Mg O Ag Ag Mg Ag Ag", "tags": "1110100110100011111010010000001110010101011001001011010100111100100011102221121221221211112211121112121211212121221211222122212121112122121212211111111111111", "positions_angstrom": [[3.037, 5.559, 9.811], [4.503, 4.021, 15.69], [2.416, 9.593, 9.667], [3.048, 6.274, 8.337], [5.656, 6.267, 9.987], [3.704, 4.766, 5.872], [3.866, 1.414, 7.382], [3.574, 10.114, 10.675], [0.254, 7.822, 14.975], [5.513, 8.206, 5.257], [7.151, 5.149, 12.19], [8.765, 9.824, 6.19], [5.03, 0.634, 8.199], [2.208, 0.648, 5.433], [1.469, 7.185, 14.174], [4.63, 0.393, 9.722], [5.672, 7.409, 8.85], [6.953, -0.112, 11.544], [8.955, 1.754, 9.526], [8.962, 6.721, 6.381], [4.059, 5.894, 12.114], [8.94, 5.704, 7.661], [10.147, 10.12, 5.345], [4.444, 5.384, 10.656], [7.987, 1.631, 8.176], [7.657, 6.452, 5.41], [0.04, 3.918, 8.818], [5.44, 9.821, 7.308], [5.764, 9.775, 5.7], [8.961, 4.293, 8.457], [4.589, 8.881, 11.291], [6.28, 8.975, 11.141], [1.048, 1.379, 9.06], [3.611, 1.467, 5.782], [2.461, 5.691, 5.269], [7.048, 6.485, 13.118], [8.666, 0.412, 7.38], [6.982, 1.258, 12.519], [1.766, 6.825, 7.516], [1.04, 10.237, 9.01], [6.324, 6.992, 7.454], [7.943, 4.384, 9.771], [4.811, 0.407, 14.261], [6.371, 1.542, 8.249], [6.106, 6.777, 5.849], [8.175, 1.14, 13.608], [8.414, 3.063, 7.527], [5.112, 5.533, 5.446], [10.29, 9.634, 9.836], [1.471, 6.856, 5.907], [6.488, 8.632, 9.564], [3.408, 1.017, 14.752], [4.819, 0.511, 5.105], [5.283, 3.973, 10.684], [8.879, 8.308, 6.786], [2.99, 0.429, 11.881], [3.632, 4.993, 7.492], [3.628, 3.132, 5.459], [2.005, 7.884, 12.811], [5.47, 1.34, 13.098], [2.063, 1.73, 15.251], [6.831, 7.813, 12.123], [1.202, 9.896, 5.852], [1.726, 8.403, 5.372], [6.912, 4.042, 11.01], [1.096, 9.805, 7.456], [4.09, 7.516, 8.535], [7.354, 10.024, 5.373], [7.245, 2.564, 11.587], [0.252, 2.671, 11.225], [10.482, 2.453, 9.668], [10.402, 6.494, 5.639], [4.28, 9.038, 22.338], [9.537, 9.033, 22.35], [5.427, 0.285, 22.772], [3.06, 8.716, 18.497], [1.734, 7.259, 19.158], [0.5, 2.033, 20.953], [1.95, 3.113, 14.432], [5.752, 5.536, 20.953], [5.423, 3.787, 22.767], [4.116, 4.068, 18.514], [4.276, 5.534, 22.337], [8.283, 2.033, 20.767], [6.039, 0.288, 17.359], [1.618, 0.285, 21.235], [6.955, 3.711, 19.115], [4.208, 7.571, 13.233], [5.882, 0.426, 15.442], [8.158, 5.439, 18.531], [0.503, 9.034, 20.955], [8.278, 5.536, 20.766], [1.915, 0.378, 19.016], [1.723, 3.742, 19.177], [4.59, 9.37, 13.873], [1.612, 7.283, 21.231], [5.651, 3.705, 17.282], [2.988, 2.266, 18.667], [7.27, 7.313, 19.114], [2.986, 0.289, 22.71], [0.786, 0.097, 17.25], [10.68, 7.279, 22.765], [9.69, 5.763, 15.27], [5.422, 7.285, 22.768], [0.987, 5.615, 14.08], [7.384, 0.303, 19.024], [8.241, 0.285, 22.728], [2.648, 5.533, 18.561], [4.277, 2.034, 22.34], [1.873, 5.143, 16.748], [3.026, 5.531, 20.748], [0.774, 0.732, 15.148], [1.614, 3.783, 21.232], [3.031, 9.045, 20.75], [9.246, 3.879, 15.047], [5.758, 9.038, 20.958], [8.479, 2.283, 18.594], [4.01, 6.941, 17.997], [2.983, 3.786, 22.706], [9.534, 2.03, 22.35], [0.498, 5.532, 20.95], [9.196, 6.34, 17.084], [8.237, 7.285, 22.723], [6.868, 3.785, 21.249], [10.68, 3.782, 22.767], [4.776, 1.731, 17.915], [3.03, 2.032, 20.749], [3.016, 6.894, 14.783], [2.984, 7.287, 22.7], [9.454, 3.926, 18.499], [8.348, 9.006, 18.642], [6.564, 5.494, 17.254], [9.532, 5.531, 22.349], [10.16, 9.226, 18.126], [8.236, 3.784, 22.723], [8.286, 9.042, 20.767], [2.811, 4.801, 15.139], [10.684, 0.282, 22.77], [2.204, 9.268, 16.862], [6.872, 0.286, 21.252], [2.077, 1.932, 16.873], [5.757, 2.035, 20.959], [6.867, 7.286, 21.25], [9.558, 1.273, 17.22], [2.365, 2.557, 12.085], [5.756, 6.622, 14.076], [7.197, 2.281, 16.934], [4.914, 9.364, 18.114], [8.786, 8.849, 15.34], [7.261, 9.012, 16.966], [8.678, 2.016, 15.446], [8.398, 6.6, 13.992], [1.336, -0.242, 13.244], [0.62, 8.408, 11.305], [5.863, 7.428, 17.545], [9.596, 0.37, 11.709], [9.898, 3.403, 13.03]]}, "run_times": ["melt and quench of 2 cells with the learned potential PET-MAD, 64 runs (157 atoms): 2,581 to 6,597 s each on 4 vCPUs (AMD EPYC, Intel Xeon).", "r²SCAN relaxation, 125 runs (157 atoms): 120 to 1,118 s each on 16 vCPUs (AMD EPYC, Intel Xeon).", "HSE06 single point, 4 runs (157 atoms): 373 to 488 s each on 16 vCPUs (AMD EPYC)."]}